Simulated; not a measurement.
{"formula": "Y5Al", "space_group": "P4/mmm", "property": "electric field gradients and quadrupole couplings", "method": {"name": "r²SCAN", "program": "dft", "known_error": "In our tests on 74 crystals, none a known magnet or with a U, 83 quadrupole couplings lay typically 10% from the measured ones, but small ones can be far off, and in four salts with nearly degenerate d orbitals Fe's Mössbauer splittings were mostly 1.6 to 3 times too large."}, "notes": ["The gradients are for atoms at rest. Vzz is the tensor's principal value of largest size. A coupling is the size of eQVzz/h, for the isotope's tabulated quadrupole moment Q (Stone, IAEA, INDC(NDS)-0833, 2021). A site's number counts its element's sites in the structure's order.", "The gradients are those of the magnetic state, whose order, uneven filling of the orbitals or slight distortion can give a site a gradient or an asymmetry that the structure's symmetry forbids. Where it makes a site's atoms differ, the largest is given. An NQR line leaves out the hyperfine field of that order, which would split it.", "The remaining notes are on the crystal's structure and ground state.", "r²SCAN can give a metal moments that are too large, or that the real one lacks, and can choose the wrong order."], "caution": "Some of these results are doubtful; see the notes after them.", "values": {"sites": {"Y1": {"Vzz_1e21_V_per_m2": 1.17, "asymmetry": 0.0}, "Y2": {"Vzz_1e21_V_per_m2": 1.51, "asymmetry": 0.0}, "Y3": {"Vzz_1e21_V_per_m2": 2.73, "asymmetry": 0.0}, "Al": {"Vzz_1e21_V_per_m2": -1.13, "asymmetry": 0.0, "Vzz_axis": "along c", "isotope": "27Al", "quadrupole_coupling_size_MHz": 4.02, "highest_NQR_line_MHz": 1.21}}}, "structure": {"cell": {"a": 3.691, "c": 13.343}, "sites": [["Y", "1a", 0, 0, 0], ["Y", "2g", 0, 0, 0.3657], ["Y", "2h", 0.5, 0.5, 0.1863], ["Al", "1d", 0.5, 0.5, 0.5]], "relaxed_in": "r²SCAN", "starting_structure": "a calculated one from the Alexandria database"}, "ground_state": {"method": "r²SCAN", "program": "dft", "energy_above_hull_meV_per_atom": 49, "magnetic_order": "antiferromagnetic"}, "notes_on_the_results": {"notes": ["By Löwdin's projections, Al's p orbital along the axis of Vzz holds 0.93 electrons, and the two across it 0.76 each on average. These counts move charge from anions to cations, so they compare only between sites with like neighbours, and to about 0.03 electron. In our tests an imbalance of under 0.2 electron followed the gradient poorly.", "At Y1, Y2 and Y3, a coarser mesh of k-points may change the gradient by up to a quarter, or by 0.04 × 10²¹ V/m² where it is small."]}, "run_times": {"this_property": ["r²SCAN single point with electric field gradients, 2 runs (12 atoms, spin-polarised): 29 s (242 k-points) and 53 s (576 k-points) on 16 vCPUs (AMD EPYC).", "r²SCAN single point (12 atoms, 242 k-points, spin-polarised): 35 s on 16 vCPUs (AMD EPYC).", "Together these used 31 vCPU-minutes."]}}